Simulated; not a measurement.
{"formula": "ZrVO4", "space_group": "P2/c", "property": "infrared spectrum", "method": {"name": "r²SCAN+U (U = 1 eV on V), from the harmonic vibrations at Γ and the Born charges, with those charges from Berry phases, and with the electronic permittivity in HSE06", "program": "dft", "known_error": "In our tests of r²SCAN on 200 measured infrared and Raman lines of 41 crystals, half of the frequencies were within 1.6% and nine in ten within 7%, soft ones worst, but no intensity was compared with a measurement; none of those tests was on a magnet."}, "notes": ["In our tests HSE06's electronic permittivity was 5% below the measured one in MnO, and 7 to 25% below PBEsol+U's in four oxides.", "By symmetry, the optical modes are 8Ag + 10Bg, seen in Raman spectra alone; and 7Au + 8Bu, seen in infrared spectra alone.", "Only a few kinds of bond are examined in naming a mode's motion, so it may also stretch others.", "The lines are at their harmonic, transverse frequencies. Stability away from Γ wasn't calculated. Intensities are areas, averaged over directions and for a mole of the formula as it's written. A relative one has the largest as 100, and is null where symmetry forbids the line. Brackets give the direction of the field that is absorbed. Only the main shares of the kinetic energy are given.", "The remaining notes are on the crystal's structure and ground state.", "r²SCAN+U can choose the wrong magnetic order, or give one to a crystal that really has none.", "A U can give moments to a compound with one d electron that really has none, as it does the metal SrVO₃, and VO₂, whose ions really pair."], "caution": "Some of these results are doubtful; see the notes after them.", "structure": {"cell": {"a": 4.865, "b": 5.153, "c": 5.022, "beta": 97}, "sites": [["Zr", "2e", 0, 0.2387, 0.25], ["V", "2f", 0.5, 0.6963, 0.25], ["O", "4g", 0.2377, 0.0811, 0.5958], ["O", "4g", 0.2548, 0.4345, 0.9836]], "relaxed_in": "r²SCAN+U (U = 1 eV on V)", "starting_structure": "a calculated one from the Alexandria database"}, "values": {"infrared_active_lines": 15, "strongest_line_cm-1": 609, "its_intensity_km_per_mol": 1464, "total_intensity_km_per_mol": 8473, "highest_polar_longitudinal_frequency_cm-1": 848, "lines": [{"frequency_cm-1": 150, "symmetry": "Bg", "relative_intensity": null, "raman_active": true, "kinetic_energy": "Zr 84%"}, {"frequency_cm-1": 170, "symmetry": "Bg", "relative_intensity": null, "raman_active": true, "kinetic_energy": "Zr 81%, V 17%"}, {"frequency_cm-1": 185, "symmetry": "Ag", "relative_intensity": null, "raman_active": true, "kinetic_energy": "Zr 49%, V 31%, O 20%"}, {"frequency_cm-1": 194, "symmetry": "Bu (⊥ b)", "relative_intensity": 43, "raman_active": false, "kinetic_energy": "O 81%, Zr 18%"}, {"frequency_cm-1": 219, "symmetry": "Ag", "relative_intensity": null, "raman_active": true, "kinetic_energy": "O 72%, Zr 28%"}, {"frequency_cm-1": 223, "symmetry": "Bu (⊥ b)", "relative_intensity": 8, "raman_active": false, "kinetic_energy": "V 56%, Zr 30%"}, {"frequency_cm-1": 233, "symmetry": "Au (∥ b)", "relative_intensity": 11, "raman_active": false, "kinetic_energy": "Zr 49%, V 38%"}, {"frequency_cm-1": 244, "symmetry": "Bg", "relative_intensity": null, "raman_active": true, "kinetic_energy": "O 81%, V 18%"}, {"frequency_cm-1": 250, "symmetry": "Bu (⊥ b)", "relative_intensity": 46, "raman_active": false, "kinetic_energy": "O 78%, Zr 22%"}, {"frequency_cm-1": 262, "symmetry": "Bg", "relative_intensity": null, "raman_active": true, "kinetic_energy": "V 84%"}, {"frequency_cm-1": 278, "symmetry": "Au (∥ b)", "relative_intensity": 3, "raman_active": false, "kinetic_energy": "O 97%"}, {"frequency_cm-1": 311, "symmetry": "Ag", "relative_intensity": null, "raman_active": true, "kinetic_energy": "O 100%"}, {"frequency_cm-1": 326, "symmetry": "Bu (⊥ b)", "relative_intensity": 62, "raman_active": false, "kinetic_energy": "O 86%"}, {"frequency_cm-1": 328, "symmetry": "Au (∥ b)", "relative_intensity": 30, "raman_active": false, "kinetic_energy": "O 86%"}, {"frequency_cm-1": 359, "symmetry": "Ag", "relative_intensity": null, "raman_active": true, "kinetic_energy": "V 51%, O 32%, Zr 18%"}, {"frequency_cm-1": 370, "symmetry": "Bu (⊥ b)", "relative_intensity": 38, "raman_active": false, "kinetic_energy": "O 43%, V 36%, Zr 21%"}, {"frequency_cm-1": 393, "symmetry": "Bg", "relative_intensity": null, "raman_active": true, "kinetic_energy": "O 66%, V 24%"}, {"frequency_cm-1": 406, "symmetry": "Bu (⊥ b)", "relative_intensity": 94, "raman_active": false, "kinetic_energy": "O 87%"}, {"frequency_cm-1": 414, "symmetry": "Bg", "relative_intensity": null, "raman_active": true, "kinetic_energy": "O 57%, V 26%, Zr 17%"}, {"frequency_cm-1": 437, "symmetry": "Ag", "relative_intensity": null, "raman_active": true, "kinetic_energy": "O 94%", "motion": "stretches V–O"}, {"frequency_cm-1": 441, "symmetry": "Au (∥ b)", "relative_intensity": 81, "raman_active": false, "kinetic_energy": "O 79%, V 20%"}, {"frequency_cm-1": 477, "symmetry": "Bg", "relative_intensity": null, "raman_active": true, "kinetic_energy": "O 93%"}, {"frequency_cm-1": 508, "symmetry": "Bg", "relative_intensity": null, "raman_active": true, "kinetic_energy": "O 96%"}, {"frequency_cm-1": 515, "symmetry": "Ag", "relative_intensity": null, "raman_active": true, "kinetic_energy": "O 97%"}, {"frequency_cm-1": 540, "symmetry": "Bu (⊥ b)", "relative_intensity": 30, "raman_active": false, "kinetic_energy": "O 87%", "motion": "stretches V–O"}, {"frequency_cm-1": 567, "symmetry": "Au (∥ b)", "relative_intensity": 16, "raman_active": false, "kinetic_energy": "O 95%", "motion": "stretches V–O"}, {"frequency_cm-1": 609, "symmetry": "Bu (⊥ b)", "relative_intensity": 100, "raman_active": false, "kinetic_energy": "O 64%, V 33%", "motion": "stretches V–O"}, {"frequency_cm-1": 637, "symmetry": "Au (∥ b)", "relative_intensity": 11, "raman_active": false, "kinetic_energy": "O 99%"}, {"frequency_cm-1": 643, "symmetry": "Bg", "relative_intensity": null, "raman_active": true, "kinetic_energy": "O 92%", "motion": "stretches V–O"}, {"frequency_cm-1": 651, "symmetry": "Ag", "relative_intensity": null, "raman_active": true, "kinetic_energy": "O 90%", "motion": "stretches V–O"}, {"frequency_cm-1": 695, "symmetry": "Bg", "relative_intensity": null, "raman_active": true, "kinetic_energy": "O 93%", "motion": "stretches V–O"}, {"frequency_cm-1": 725, "symmetry": "Au (∥ b)", "relative_intensity": 5, "raman_active": false, "kinetic_energy": "O 100%", "motion": "stretches V–O"}, {"frequency_cm-1": 780, "symmetry": "Ag", "relative_intensity": null, "raman_active": true, "kinetic_energy": "O 95%", "motion": "stretches V–O"}]}, "ground_state": {"method": "r²SCAN+U", "program": "dft", "energy_above_hull_meV_per_atom": 5, "magnetic_order": "antiferromagnetic"}, "notes_on_the_results": {"notes": ["The second strongest line, at 406 cm⁻¹, is 94% as strong as the strongest, so a small error could make them change places.", "The Born charges, as means over directions and each element's atoms, are 5.73 for Zr, 4.95 for V and −2.67 for O. A line's dipole needn't follow from the mean Born charges, since their principal values run from −4.36 to −1.21 for O."]}, "run_times": {"this_property": ["r²SCAN+U finite-difference Γ-point phonons with their ground state (24 atoms, 90 k-points, spin-polarised): 25 min on 16 vCPUs (AMD EPYC).", "r²SCAN+U single point with Berry-phase polarisation, 19 runs (24 atoms, 224 k-points, spin-polarised): 2.0 to 7.5 min each on 16 vCPUs (AMD EPYC), summing to 84 min.", "HSE06 single point (24 atoms, 36 k-points, spin-polarised): 6.9 min on 16 vCPUs (AMD EPYC).", "HSE06 DFPT permittivity and Born charges with their ground state (24 atoms, 36 k-points, spin-polarised): 34 min on 32 vCPUs (AMD EPYC).", "Together these used 49 vCPU-hours."]}}